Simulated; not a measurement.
{"formula": "Ba2PdZn3Ge4", "space_group": "P-4m2", "property": "relaxed structure and formation energy", "method": {"name": "r²SCAN", "program": "dft", "known_error": "On alloys and other crystals with few anions or none in our tests, it missed measured formation enthalpies by 0.05 eV per atom and volumes by 1.5% on average. Its competing phases and elements may have used any of our builds. Put on one zero, their energies agreed within 0.13 meV per atom in nine of ten, but about one magnetic run in fifty ended in another state."}, "notes": ["A learned potential took the relaxation's first steps, and DFT finished it. No distortion of lower symmetry was looked for, except any that an order of spins or orbitals brings, so the crystal may be unstable against one.", "The hull is built from a list of measured and predicted phases of these elements, in the same method. Most of those were relaxed by a learned potential and then loosely by DFT, which in a few left the potential's cell as it was.", "In our tests the cohesive energies of 22 transition metals missed by 0.4 eV per atom on average, and a compound carries its elements' errors in proportion.", "The states at the Fermi level are averaged over about 0.1 eV.", "A label such as Zn1 counts that element's sites, in the structure's order.", "Our list of phases has no other structure of this formula, so none was compared."], "values": {"formation_energy_eV_per_atom": -0.469, "energy_above_hull_meV_per_atom": 63, "cohesive_energy_eV_per_atom": 3.28, "band_gap_eV": 0.0, "states_at_fermi_level_per_eV_per_atom": 0.37, "unenhanced_sommerfeld_coefficient_mJ_per_K2_per_mol_of_atoms": 0.86, "density_g_per_cm3": 6.69, "volume_Å3_per_atom": 21.54, "magnetic_order": "none", "dimensions_of_bonding": 3, "is_polar": false, "nearest_neighbours_Å": {"Pd–Ge": 2.59, "Zn–Ge": 2.59, "Ba–Zn": 3.45}, "neighbours": {"Ba": "6 Zn (4 at 3.45 and 2 at 3.46 Å), 2 Pd at 3.46 Å and 8 Ge (4 at 3.47 and 4 at 3.48 Å) [1 more Ge at 3.90 Å]", "Pd": "4 Ge at 2.59 Å, 4 Zn at 3.20 Å and 4 Ba at 3.46 Å", "Zn1": "4 Ge at 2.59 Å, 4 Pd at 3.20 Å and 4 Ba at 3.46 Å", "Zn2": "5 Ge at 2.64 Å and 4 Ba at 3.45 Å", "Ge1 and Ge2": "4 Zn at 2.64 Å, 4 Ge at 3.20 Å and 4 Ba at 3.48 Å", "Ge3": "2 Pd at 2.59 Å, 3 Zn (2 at 2.59 and 1 at 2.64 Å) and 4 Ba at 3.47 Å [1 more Ba at 3.90 Å]"}, "lowest_mixture_of_other_formulas": [{"formula": "BaZn2Ge2", "space_group": "I4/mmm", "share_of_atoms": 0.5, "formation_energy_eV_per_atom": -0.446, "structure_is_from": "the Materials Project"}, {"formula": "BaGe2", "space_group": "Pnma", "share_of_atoms": 0.3, "formation_energy_eV_per_atom": -0.631, "structure_is_from": "the Materials Project"}, {"formula": "PdZn", "space_group": "P4/mmm", "share_of_atoms": 0.2, "formation_energy_eV_per_atom": -0.596, "structure_is_from": "the Materials Project"}], "energy_above_that_mixture_meV_per_atom": 63}, "structure": {"cell": {"a": 4.519, "c": 10.546}, "sites": [["Ba", "2g", 0, 0.5, 0.2488], ["Pd", "1a", 0, 0, 0], ["Zn", "1b", 0.5, 0.5, 0], ["Zn", "2g", 0, 0.5, 0.6288], ["Ge", "1c", 0.5, 0.5, 0.5], ["Ge", "1d", 0, 0, 0.5], ["Ge", "2g", 0, 0.5, 0.8792]], "relaxed_in": "r²SCAN", "before_relaxation": {"source": "a calculated one from the Alexandria database", "space_group": "P-4m2", "cell": {"a": 4.529, "c": 10.768}, "sites": [["Ba", "2g", 0, 0.5, 0.2488], ["Pd", "1a", 0, 0, 0], ["Zn", "1b", 0.5, 0.5, 0], ["Zn", "2g", 0, 0.5, 0.6313], ["Ge", "1c", 0.5, 0.5, 0.5], ["Ge", "1d", 0, 0, 0.5], ["Ge", "2g", 0, 0.5, 0.8783]]}}, "notes_on_the_results": {"notes": ["The formation energy is relative to bcc Ba, fcc Pd (ferromagnetic in r²SCAN, unlike the real metal; the moments lower that metal by about 10 meV per Pd atom), hcp Zn and diamond Ge.", "No lower state came from starting with parallel spins."]}, "run_times": {"relaxation_and_ground_state": ["The learned potential PET-MAD, first guess at the structure, which DFT may not use (10 atoms): 13 s on 4 vCPUs (AMD EPYC).", "r²SCAN single point, 5 runs (10 atoms): from 12 s (144 k-points, light settings) to 24 s (144 k-points, spin-polarised, light settings) on 4 vCPUs (AMD EPYC), summing to 94 s.", "r²SCAN relaxation (10 atoms, 196 k-points, 5 steps): 11 s on 16 vCPUs (AMD EPYC).", "r²SCAN single point with band energies (10 atoms, 196 k-points, bands at 121 k-points): 14 s on 16 vCPUs (AMD EPYC).", "Together these used 14 vCPU-minutes."]}}